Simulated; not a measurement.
{"formula": "NiInS2", "space_group": "Cc", "property": "magnetic moments under pressure", "method": {"name": "r²SCAN, from cells of slightly less and more volume with the shape and atoms relaxed, at 0 K", "program": "dft", "known_error": "In our tests of r²SCAN on three strongly magnetic metals, the net moment's fall with pressure was within 12% of the measured one in two of them, but three times too small in YFe₂, and in 29 crystals whose d ln m/d ln V was 1 or more, another meta-GGA found no magnetic order in half, and typically differed by a factor of two in the rest."}, "notes": ["The remaining notes are on the crystal's structure and ground state.", "Without a U, r²SCAN can turn an insulating sulfide or selenide with moments into a metal, as r²SCAN did GaV₄S₈ in our tests, though most such metals had no gap in HSE06 either.", "r²SCAN can give a metal moments that are too large, or that the real one lacks, and can choose the wrong order."], "values": {"log_moment_slope_with_log_volume": 0.4, "hydrostatic_bulk_modulus_GPa": 70.7}, "structure": {"cell": {"a": 7.892, "b": 7.665, "c": 6.664, "beta": 125.18}, "sites": [["Ni", "4a", 0, 0.1134, 0], ["In", "4a", 0.0093, 0.3771, 0.5014], ["S", "4a", 0.1221, 0.1101, 0.7673], ["S", "4a", 0.1542, 0.348, 0.2521]], "relaxed_in": "r²SCAN", "starting_structure": "a calculated one from the Alexandria database"}, "ground_state": {"method": "r²SCAN", "program": "dft", "energy_above_hull_meV_per_atom": 84, "magnetic_order": "ferromagnetic"}, "notes_on_the_results": {"notes": ["With 2% less and more volume (steps of 0.02 in ln V), and the shape and atoms relaxed, in the same magnetic order, the pressure changes by +1.48 and −1.35 GPa, which is a bulk modulus of 70.7 GPa. Each 1% of volume changes a by 0.32%, b by 0.32% and c by 0.39%, and the angles too.", "The integral of the spin density's size, which is 0.29 μB per atom, changes by −0.82% when squeezed and by +0.79% when stretched, so d ln m/d ln V is 0.40. The net moment doesn't change.", "The remaining notes are on the crystal's structure and ground state.", "The crystal's relaxation began in space group I-42d with 8 atoms in the primitive cell, and didn't keep that symmetry."]}, "run_times": {"this_property": ["r²SCAN relaxation in a fixed cell, 9 runs (16 atoms, 300 k-points, spin-polarised): from 2.6 min (3 steps) to 5.1 min (5 steps) on 16 vCPUs (Intel Xeon), summing to 33 min."]}}